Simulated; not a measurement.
{"formula": "Ag2WO4", "space_group": "Pnnm", "property": "a calculation that gave no result", "of": "the optical frequencies, with the atoms that move in each", "method": {"name": "lattice dynamics at Γ, starting from the crystal as relaxed in AM05", "program": "VASP 6.6.1", "in_general": "The harmonic frequencies at the zone centre of the primitive cell are calculated in the ground state's own method and magnetic order, for a metal or an insulator. They leave out the longitudinal shift, anharmonicity and the rest of the zone, so they can't show that a crystal is stable. Against 15 or more crystals' measurements, r²SCAN's and HSE06's highest frequency was typically 2 or 3% off, more if soft. Our DFT code gives the force constants, or VASP the forces on displaced atoms, from which our own scripts take them. The scripts impose the crystal's symmetry and the acoustic sum rule, and find the modes."}, "notes": ["Its times may leave out other runs that it had begun."], "structure": {"cell": {"a": 6.172, "b": 10.024, "c": 12.195}, "sites": [["Ag", "2a", 0, 0, 0], ["Ag", "2c", 0, 0.5, 0], ["Ag", "4e", 0, 0, 0.267], ["Ag", "8h", 0.017, 0.2463, 0.1345], ["W", "4f", 0, 0.5, 0.3577], ["W", "4g", 0.4795, 0.7222, 0], ["O", "4g", 0.3047, 0.397, 0], ["O", "4g", 0.3389, 0.9171, 0], ["O", "8h", 0.1601, 0.6584, 0.3903], ["O", "8h", 0.189, 0.4264, 0.2647], ["O", "8h", 0.1923, 0.174, 0.3871]], "relaxed_in": "AM05", "starting_structure": "a calculated one from the Materials Project"}, "notes_on_the_results": {"notes": ["It was stopped before it finished."]}, "run_times": {"this_calculation": ["VASP, AM05 forces in one displaced cell for Γ phonons, 53 runs (56 atoms, 45 k-points): 80 min to 2.7 h each on 16 vCPUs, summing to 108 h."]}}